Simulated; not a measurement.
{"formula": "NH4Li(H2PO4)2", "space_group": "P2_1/c", "property": "electric field gradients and quadrupole couplings", "method": {"name": "r²SCAN+rVV10", "program": "dft", "known_error": "In our tests on 74 crystals, 83 quadrupole couplings of various elements lay typically 10% from the measured ones, and within 25% four times in five, though small ones can be far off."}, "notes": ["The gradients are for atoms at rest. Vzz is the tensor's principal value of largest size. A coupling is the size of eQVzz/h, for the isotope's tabulated quadrupole moment Q (Stone, IAEA, INDC(NDS)-0833, 2021). A site's number counts its element's sites in the structure's order.", "Our tests had no ²H, and no ¹⁴N in a molecule. Where water or a CH₃, NH₃ or NH₄ group turns, a measured coupling is an average, and can be far smaller.", "The remaining notes are on the crystal's structure and ground state.", "The gap in r²SCAN+rVV10 is typically 20 to 30% too narrow, by our tests."], "caution": "Some of these results are doubtful; see the notes after them.", "structure": {"cell": {"a": 7.692, "b": 12.565, "c": 7.468, "beta": 102.61}, "sites": [["Li", "4e", 0.166, 0.1012, 0.193], ["P", "4e", 0.1848, 0.1623, 0.5878], ["P", "4e", 0.2457, 0.5801, 0.4623], ["O", "4e", 0.0121, 0.108, 0.6221], ["O", "4e", 0.075, 0.5558, 0.3249], ["O", "4e", 0.1355, 0.2239, 0.0266], ["O", "4e", 0.2068, 0.6825, 0.5743], ["O", "4e", 0.2689, 0.1016, 0.4539], ["O", "4e", 0.3177, 0.0068, 0.0977], ["O", "4e", 0.3252, 0.1613, 0.7772], ["O", "4e", 0.394, 0.6183, 0.362], ["N", "4e", 0.3624, 0.6229, 0.9604], ["H", "4e", 0.0393, 0.0405, 0.6989], ["H", "4e", 0.0765, 0.7006, 0.5466], ["H", "4e", 0.2689, 0.1822, 0.8795], ["H", "4e", 0.3184, 0.6738, 0.0475], ["H", "4e", 0.3114, 0.5479, 0.9705], ["H", "4e", 0.3179, 0.6495, 0.8286], ["H", "4e", 0.4957, 0.0724, 0.1145], ["H", "4e", 0.4995, 0.1194, 0.5068]], "relaxed_in": "r²SCAN+rVV10", "starting_structure": "a calculated one from the Materials Project"}, "values": {"sites": {"Li": {"Vzz_1e21_V_per_m2": 0.096, "asymmetry": 0.11, "isotope": "7Li", "quadrupole_coupling_size_MHz": 0.093, "highest_NQR_line_MHz": 0.046}, "P1": {"Vzz_1e21_V_per_m2": 3.46, "asymmetry": 0.68}, "P2": {"Vzz_1e21_V_per_m2": -3.97, "asymmetry": 0.64}, "O1": {"Vzz_1e21_V_per_m2": 11.0, "asymmetry": 0.83, "isotope": "17O", "quadrupole_coupling_size_MHz": 6.78, "highest_NQR_line_MHz": 1.85}, "O2": {"Vzz_1e21_V_per_m2": 8.55, "asymmetry": 0.24, "isotope": "17O", "quadrupole_coupling_size_MHz": 5.29, "highest_NQR_line_MHz": 1.57}, "O3": {"Vzz_1e21_V_per_m2": 7.85, "asymmetry": 0.23, "isotope": "17O", "quadrupole_coupling_size_MHz": 4.86, "highest_NQR_line_MHz": 1.44}, "O4": {"Vzz_1e21_V_per_m2": 11.3, "asymmetry": 0.84, "isotope": "17O", "quadrupole_coupling_size_MHz": 7.01, "highest_NQR_line_MHz": 1.9}, "O5": {"Vzz_1e21_V_per_m2": 7.89, "asymmetry": 0.08, "isotope": "17O", "quadrupole_coupling_size_MHz": 4.88, "highest_NQR_line_MHz": 1.46}, "O6": {"Vzz_1e21_V_per_m2": 8.5, "asymmetry": 0.25, "isotope": "17O", "quadrupole_coupling_size_MHz": 5.26, "highest_NQR_line_MHz": 1.56}, "O7": {"Vzz_1e21_V_per_m2": 11.8, "asymmetry": 0.84, "isotope": "17O", "quadrupole_coupling_size_MHz": 7.27, "highest_NQR_line_MHz": 1.97}, "O8": {"Vzz_1e21_V_per_m2": 11.6, "asymmetry": 0.75, "isotope": "17O", "quadrupole_coupling_size_MHz": 7.21, "highest_NQR_line_MHz": 1.99}, "N": {"Vzz_1e21_V_per_m2": -0.62, "asymmetry": 0.06, "Vzz_axis": "towards a neighbouring H", "isotope": "14N", "quadrupole_coupling_size_MHz": 0.305, "highest_NQR_line_MHz": 0.233}, "H1": {"Vzz_1e21_V_per_m2": 2.18, "asymmetry": 0.18, "isotope": "2H", "quadrupole_coupling_size_MHz": 0.151, "highest_NQR_line_MHz": 0.12}, "H2": {"Vzz_1e21_V_per_m2": 2.63, "asymmetry": 0.13, "isotope": "2H", "quadrupole_coupling_size_MHz": 0.182, "highest_NQR_line_MHz": 0.142}, "H3": {"Vzz_1e21_V_per_m2": 3.03, "asymmetry": 0.1, "isotope": "2H", "quadrupole_coupling_size_MHz": 0.209, "highest_NQR_line_MHz": 0.162}, "H4": {"Vzz_1e21_V_per_m2": 3.17, "asymmetry": 0.02, "isotope": "2H", "quadrupole_coupling_size_MHz": 0.219, "highest_NQR_line_MHz": 0.165}, "H5": {"Vzz_1e21_V_per_m2": 2.84, "asymmetry": 0.01, "isotope": "2H", "quadrupole_coupling_size_MHz": 0.196, "highest_NQR_line_MHz": 0.148}, "H6": {"Vzz_1e21_V_per_m2": 3.0, "asymmetry": 0.01, "isotope": "2H", "quadrupole_coupling_size_MHz": 0.207, "highest_NQR_line_MHz": 0.156}, "H7": {"Vzz_1e21_V_per_m2": 2.46, "asymmetry": 0.15, "isotope": "2H", "quadrupole_coupling_size_MHz": 0.17, "highest_NQR_line_MHz": 0.134}, "H8": {"Vzz_1e21_V_per_m2": 2.51, "asymmetry": 0.01, "isotope": "2H", "quadrupole_coupling_size_MHz": 0.174, "highest_NQR_line_MHz": 0.131}}}, "ground_state": {"method": "r²SCAN+rVV10", "program": "dft", "energy_above_hull_meV_per_atom": 0, "magnetic_order": "none"}, "notes_on_the_results": {"notes": ["Among the atoms of N, Vzz lies along 2 different directions.", "By Löwdin's projections, N's p orbital along the axis of Vzz holds 1.42 electrons, and the two across it 1.40 each on average. These counts move charge from anions to cations, so they compare only between sites with like neighbours, and to about 0.03 electron. In our tests an imbalance of under 0.2 electron followed the gradient poorly.", "Where the asymmetry is near 1, Vzz's sign and axis say little."]}, "run_times": {"this_property": ["r²SCAN+rVV10 single point with electric field gradients (80 atoms, 60 k-points): 31 s on 16 vCPUs (AMD EPYC).", "r²SCAN+rVV10 single point (80 atoms, 60 k-points): 53 s on 16 vCPUs (AMD EPYC).", "Together these used 22 vCPU-minutes."]}}